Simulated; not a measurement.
{"material": "amorphous SiO₂/largely crystalline HfO₂ with an oxide layer of 50% Sm and 50% V", "family": "dipole layers between amorphous silica and largely crystalline hafnia", "design": {"dopant": "Sm", "codopant": "V", "share": 50}, "added_cations_1e14_per_cm2": {"Sm": 3.63, "V": 3.63}, "method": "Learned potentials made this structure. NEP89 quenched the two films, and PET-MAD relaxed them, and then, with every mass set to 25 u, melted the middle of the stack at 5000 K, held it at 3200 K for 4.5 ps, cooled it to 1400 K in 9 ps and then to 100 K, and relaxed it. r²SCAN in our DFT code at 500 eV (PAW, Γ point, dipole correction) then relaxed it for up to 12 steps, towards 0.12 eV/Å. Atoms tagged 0 stayed where the potentials put them, and those tagged 2 moved as one body. The undoped stacks' and crystalline oxides' values were calculated beforehand in our DFT code, with the same PAW files. A threshold shift is the vacuum step of a blank, which is the same stack with a layer of HfO₂, less this stack's. The learned potential is poor for open 4f shells, so it melted Y in place of Sm, and only the DFT relaxation tells the two apart. There Sm is trivalent, with its 4f electrons held in the core, so their levels are left out of the gap.", "check_against_measurements": "This method missed its check: for six elements, differences between mean shifts were 0.32 V off, where 0.25 was allowed and predicting no change gives 0.44. That supports a large change's direction, and not its size. The other quantities are unchecked. No measured shift was compared for Sm. No measured shift was compared for V.", "limits": "There is no silicon channel, gate metal or fixed charge, and the layer was put at the interface by hand. The potentials have no explicit long-range electrostatics. PET-MAD's energies favour large dipoles more than r²SCAN's do, so it probably exaggerates differences between layers. The slab's free faces can set its gap. The melt's height is fixed by an assumed volume for each oxide, which the added thickness mostly repeats.", "note": "This is one small glass. Its step scatters from glass to glass by 0.6 to 1.2 V, depending on the layer, so only the mean of many is a prediction. A state's shares are as our DFT code divides it among the atoms, and another division would give other shares.", "caution": "Some of these results are doubtful; see the notes after them.", "zero_of_the_shifts": "The blank only adds HfO₂ to HfO₂, which should shift nothing, yet its vacuum step lies 0.26 ± 0.05 V from that of the stack with no layer, for an unknown cause. So the zero of these shifts is unsure by about that much, and those from the blank were mostly more negative than the measured ones. This layer's mean shift is negative from the blank and positive from the stack with no layer, so the calculation doesn't show which way it moves a threshold.", "threshold_shift_of_all_cells_V": {"mean": -0.241, "standard_error": 0.066, "cells": 127, "mean_from_the_stack_with_no_layer": 0.026}, "r2SCAN": {"vacuum_step_hafnia_less_silica_eV": -1.563, "slab_gap_eV": 2.521, "highest_filled_state_shares": {"O": 0.95, "Si": 0.0, "Hf": 0.04, "Sm": 0.01, "V": 0.01}, "lowest_empty_state_shares": {"O": 0.27, "Si": 0.0, "Hf": 0.02, "Sm": 0.01, "V": 0.71}, "threshold_shift_V": -0.077, "largest_force_left_eV_per_angstrom": 0.088, "dopants": {"Sm": {"effective_coordination_number": 5.56, "oxygen_bond_angstrom": 2.369, "share_of_its_oxygens_on_Si": 0.27, "share_of_its_oxygens_on_Hf": 0.27}, "V": {"effective_coordination_number": 4.03, "oxygen_bond_angstrom": 1.732, "share_of_its_oxygens_on_Si": 0.0, "share_of_its_oxygens_on_Hf": 0.53}}, "Si_O_Si_bridges": 46, "oxygens_on_one_Si": 4, "O_O_bonds": 0}, "HSE06_on_that_structure": {"vacuum_step_hafnia_less_silica_eV": -1.697, "slab_gap_eV": 3.681}, "structure_from_the_learned_potentials": {"cell_angstrom": [10.5, 10.5, 30.0], "elements": "O O Si O Si O Si O O O O Si O Si O O Si O O O O O O Si O O O O Si O O O Si Si Si O O Si O O Si O Si O O Si Si O O Si O Si Si O Si Si O O O O O O O O O O O Si O O Si Si O O Hf Hf O O O Hf Hf O O O O Hf Hf O Hf O Hf Hf O O O O O O O Hf Hf O O O O O O O O O Hf Hf O O O Hf Hf O O Hf O Hf O O O O Hf O Hf Hf O Hf Hf O O O O O Hf O Hf O O O O O O Sm O O Sm V Sm O Sm O O O O V O O O O O V O V", "tags": "000011001110110101010000001100001000010110110011101011110100011001001010111221221112122122212111212211112111122112121222212221112221122212121221111111111111111111111111", "positions_angstrom": [[2.664, 7.051, 7.61], [5.564, 3.476, 8.082], [6.219, 0.589, 7.111], [2.446, 10.055, 9.021], [4.714, 5.619, 13.329], [6.162, 0.881, 10.692], [6.163, 3.412, 6.581], [1.375, 8.033, 5.577], [6.121, 10.445, 13.403], [6.659, 7.089, 10.189], [8.121, 8.405, 14.459], [8.824, 4.387, 7.399], [5.097, 6.598, 12.103], [3.979, 3.018, 12.009], [7.292, 1.156, 8.224], [0.667, 5.564, 11.467], [5.41, 6.345, 6.088], [4.041, 7.274, 9.859], [6.736, 7.254, 5.778], [0.294, 10.17, 10.29], [0.376, 8.959, 7.829], [8.032, 5.595, 8.079], [9.531, 3.603, 8.639], [0.558, 3.048, 8.661], [3.46, 4.846, 8.66], [6.916, 9.828, 6.377], [4.862, 3.994, 13.014], [4.508, 3.433, 10.534], [0.179, 8.973, 6.23], [4.008, 6.889, 5.393], [3.392, 2.081, 8.682], [5.607, 4.732, 5.764], [0.992, 3.931, 11.562], [7.649, 8.38, 6.569], [3.836, 6.4, 8.537], [9.908, 4.815, 6.258], [5.872, 1.86, 6.114], [9.577, 9.779, 11.281], [5.21, 6.528, 7.686], [1.171, 7.75, 10.019], [9.016, 2.071, 12.088], [7.77, 8.082, 8.179], [5.263, 7.605, 10.879], [9.249, 6.628, 9.994], [9.162, 8.438, 5.931], [3.307, 0.58, 8.059], [7.886, 6.819, 9.155], [8.25, 9.924, 10.315], [10.247, 3.133, 12.261], [0.934, 4.253, 6.153], [8.762, 5.882, 13.276], [4.21, 3.451, 8.945], [7.546, 0.855, 9.855], [4.235, 1.4, 12.242], [1.1, 9.203, 9.258], [5.394, 0.203, 11.971], [0.987, 2.714, 5.531], [2.421, 3.518, 12.244], [1.383, 4.032, 7.682], [1.86, 5.415, 5.52], [4.829, 0.07, 7.807], [1.151, 3.203, 10.12], [8.516, 1.993, 10.532], [2.594, 0.757, 6.604], [7.766, 3.491, 6.6], [7.877, 2.44, 13.157], [0.278, 0.039, 5.724], [2.464, 6.873, 5.99], [5.077, 9.161, 11.386], [0.528, 1.597, 7.913], [0.021, 6.99, 10.909], [1.073, 1.298, 6.383], [5.078, 3.468, 20.992], [6.126, 1.683, 16.38], [7.033, 5.174, 20.672], [2.394, 8.685, 24.186], [0.924, 8.688, 22.792], [8.445, 2.564, 15.711], [8.894, 8.696, 22.585], [2.396, 1.683, 24.185], [8.829, 8.467, 20.448], [9.786, 10.48, 20.815], [7.141, 9.189, 19.711], [1.248, 10.436, 24.606], [7.971, 6.694, 20.188], [2.395, 5.181, 24.183], [10.312, 3.434, 23.07], [4.562, 1.539, 18.524], [7.649, 5.187, 24.17], [3.693, 6.934, 24.556], [5.058, 6.936, 23.08], [3.737, 1.801, 20.463], [3.692, 10.434, 24.561], [6.364, 4.396, 16.704], [10.413, 7.178, 20.966], [1.834, 7.381, 17.302], [8.895, 1.686, 22.588], [2.667, 6.759, 20.186], [0.927, 5.184, 22.787], [5.056, 10.435, 23.082], [0.911, 7.065, 19.197], [3.583, 8.229, 15.515], [2.563, 3.594, 20.566], [4.51, 9.044, 18.556], [3.64, 8.689, 22.6], [10.18, 3.188, 21.021], [5.911, 5.953, 14.383], [4.575, 10.454, 20.921], [0.526, 5.155, 18.876], [6.17, 8.686, 22.786], [5.059, 3.434, 23.08], [0.618, 10.489, 18.99], [7.919, 3.644, 19.864], [6.172, 1.684, 22.793], [10.048, 8.672, 18.837], [10.314, 6.936, 23.068], [3.834, 8.538, 20.431], [8.945, 6.939, 24.538], [6.502, 10.433, 24.605], [7.647, 8.687, 24.172], [8.898, 5.187, 22.585], [3.867, 5.139, 20.32], [1.248, 3.436, 24.607], [8.944, 10.438, 24.548], [3.644, 1.682, 22.599], [1.922, 1.254, 19.913], [2.898, 9.097, 17.233], [1.397, 10.357, 17.217], [7.65, 1.684, 24.176], [10.31, 10.438, 23.073], [3.692, 3.431, 24.556], [6.259, 10.182, 18.35], [8.756, 1.813, 20.466], [6.172, 5.187, 22.786], [6.503, 3.439, 24.601], [1.251, 6.933, 24.601], [5.034, 6.884, 21.012], [8.943, 3.437, 24.541], [2.221, 6.7, 15.273], [3.644, 5.181, 22.599], [0.908, 3.328, 19.46], [0.926, 1.686, 22.791], [6.504, 6.937, 24.599], [9.973, 1.836, 18.814], [2.088, 9.066, 19.481], [9.911, 8.262, 11.846], [7.352, 1.254, 19.036], [7.663, 0.69, 14.751], [4.003, 0.178, 16.257], [3.535, 4.685, 18.325], [5.991, 8.118, 15.197], [2.651, 4.058, 16.786], [7.734, 2.923, 17.637], [6.869, 9.713, 16.539], [7.632, 4.386, 14.519], [1.808, 2.878, 17.649], [8.625, 6.015, 15.768], [3.682, 2.934, 15.858], [5.677, 5.263, 19.18], [4.485, 1.665, 16.764], [9.425, 0.454, 12.456], [0.416, 7.26, 14.615], [3.201, 6.005, 13.703], [3.88, 5.535, 16.213], [1.476, 4.821, 15.883], [5.224, 5.494, 17.371], [5.804, 7.022, 17.138], [9.167, 6.984, 14.497]]}, "structure_after_r2SCAN": {"cell_angstrom": [10.5, 10.5, 30.0], "elements": "O O Si O Si O Si O O O O Si O Si O O Si O O O O O O Si O O O O Si O O O Si Si Si O O Si O O Si O Si O O Si Si O O Si O Si Si O Si Si O O O O O O O O O O O Si O O Si Si O O Hf Hf O O O Hf Hf O O O O Hf Hf O Hf O Hf Hf O O O O O O O Hf Hf O O O O O O O O O Hf Hf O O O Hf Hf O O Hf O Hf O O O O Hf O Hf Hf O Hf Hf O O O O O Hf O Hf O O O O O O Sm O O Sm V Sm O Sm O O O O V O O O O O V O V", "tags": "000011001110110101010000001100001000010110110011101011110100011001001010111221221112122122212111212211112111122112121222212221112221122212121221111111111111111111111111", "positions_angstrom": [[2.664, 7.051, 7.61], [5.564, 3.476, 8.082], [6.219, 0.589, 7.111], [2.446, 10.055, 9.021], [4.683, 5.598, 13.276], [6.215, 0.888, 10.707], [6.163, 3.412, 6.581], [1.375, 8.033, 5.577], [6.105, 10.356, 13.38], [6.661, 7.064, 10.183], [8.167, 8.445, 14.362], [8.824, 4.387, 7.399], [5.094, 6.649, 12.114], [3.992, 2.988, 11.991], [7.292, 1.156, 8.224], [0.674, 5.53, 11.452], [5.41, 6.345, 6.088], [4.034, 7.263, 9.861], [6.736, 7.254, 5.778], [0.299, 10.145, 10.276], [0.376, 8.959, 7.829], [8.032, 5.595, 8.079], [9.531, 3.603, 8.639], [0.558, 3.048, 8.661], [3.46, 4.846, 8.66], [6.916, 9.828, 6.377], [4.89, 3.978, 12.971], [4.518, 3.428, 10.527], [0.179, 8.973, 6.23], [4.008, 6.889, 5.393], [3.392, 2.081, 8.682], [5.607, 4.732, 5.764], [1.006, 3.9, 11.557], [7.649, 8.38, 6.569], [3.836, 6.4, 8.537], [9.908, 4.815, 6.258], [5.872, 1.86, 6.114], [9.587, 9.736, 11.255], [5.21, 6.528, 7.686], [1.185, 7.726, 10.002], [9.051, 2.022, 12.037], [7.77, 8.082, 8.179], [5.269, 7.609, 10.854], [9.261, 6.624, 9.974], [9.162, 8.438, 5.931], [3.307, 0.58, 8.059], [7.89, 6.815, 9.149], [8.253, 9.883, 10.304], [10.264, 3.094, 12.259], [0.934, 4.253, 6.153], [8.721, 5.91, 13.147], [4.21, 3.451, 8.945], [7.575, 0.826, 9.836], [4.251, 1.375, 12.215], [1.112, 9.185, 9.25], [5.409, 0.184, 11.947], [0.987, 2.714, 5.531], [2.431, 3.467, 12.234], [1.383, 4.032, 7.682], [1.86, 5.415, 5.52], [4.829, 0.07, 7.807], [1.159, 3.178, 10.116], [8.598, 1.935, 10.474], [2.594, 0.757, 6.604], [7.766, 3.491, 6.6], [7.865, 2.356, 13.052], [0.278, 0.039, 5.724], [2.464, 6.873, 5.99], [5.082, 9.172, 11.314], [0.528, 1.597, 7.913], [0.037, 6.962, 10.891], [1.073, 1.298, 6.383], [5.009, 3.287, 20.886], [6.115, 1.586, 16.318], [6.977, 5.022, 20.613], [2.31, 8.497, 24.079], [0.84, 8.5, 22.685], [8.502, 2.494, 15.633], [8.81, 8.508, 22.478], [2.312, 1.495, 24.078], [8.788, 8.288, 20.335], [9.749, 10.288, 20.721], [7.092, 9.041, 19.659], [1.164, 10.248, 24.499], [7.917, 6.524, 20.082], [2.311, 4.993, 24.076], [10.228, 3.246, 22.963], [4.534, 1.366, 18.436], [7.565, 4.998, 24.063], [3.609, 6.746, 24.449], [4.974, 6.747, 22.973], [3.684, 1.624, 20.358], [3.608, 10.246, 24.454], [6.319, 4.322, 16.517], [10.364, 6.99, 20.857], [1.793, 7.222, 17.205], [8.811, 1.497, 22.481], [2.628, 6.574, 20.04], [0.843, 4.996, 22.68], [4.972, 10.247, 22.976], [0.86, 6.876, 19.087], [3.465, 8.126, 15.394], [2.526, 3.428, 20.403], [4.458, 8.879, 18.465], [3.556, 8.501, 22.493], [10.167, 2.983, 20.914], [5.853, 5.935, 14.347], [4.524, 10.273, 20.82], [0.447, 4.972, 18.746], [6.086, 8.498, 22.68], [4.975, 3.246, 22.972], [0.568, 10.31, 18.896], [7.876, 3.466, 19.912], [6.088, 1.495, 22.686], [10.0, 8.486, 18.722], [10.23, 6.747, 22.962], [3.778, 8.358, 20.318], [8.861, 6.75, 24.431], [6.418, 10.245, 24.498], [7.563, 8.498, 24.064], [8.814, 4.999, 22.478], [3.833, 4.958, 20.17], [1.164, 3.247, 24.5], [8.86, 10.25, 24.441], [3.56, 1.494, 22.492], [1.877, 1.078, 19.8], [2.849, 8.955, 17.143], [1.344, 10.204, 17.118], [7.566, 1.496, 24.069], [10.226, 10.25, 22.966], [3.608, 3.243, 24.448], [6.206, 10.045, 18.308], [8.722, 1.627, 20.374], [6.088, 4.998, 22.678], [6.419, 3.251, 24.494], [1.167, 6.744, 24.494], [4.986, 6.687, 20.895], [8.859, 3.249, 24.434], [2.161, 6.568, 15.18], [3.56, 4.993, 22.492], [0.865, 3.146, 19.327], [0.842, 1.498, 22.684], [6.42, 6.749, 24.492], [9.934, 1.658, 18.699], [2.037, 8.896, 19.386], [9.929, 8.23, 11.828], [7.308, 1.11, 18.963], [7.84, 0.526, 14.677], [4.055, -0.008, 16.184], [3.532, 4.547, 18.173], [5.891, 8.161, 15.037], [2.643, 3.909, 16.62], [7.712, 2.883, 17.584], [6.877, 9.613, 16.524], [7.585, 4.316, 14.369], [1.841, 2.74, 17.544], [8.608, 6.015, 15.662], [3.692, 2.775, 15.717], [5.685, 5.055, 19.04], [4.479, 1.518, 16.667], [9.452, 0.409, 12.437], [0.392, 7.208, 14.499], [3.143, 5.921, 13.585], [3.817, 5.406, 16.084], [1.442, 4.651, 15.726], [5.182, 5.376, 17.246], [5.706, 6.92, 17.041], [9.143, 6.978, 14.393]]}, "notes_on_the_results": {"known_limit": "Where our DFT code holds a lanthanide's 4f shell in the core, it uses pslibrary's PAW files with an added f projector. That projector was set by agreement with VASP, so a repeat in VASP isn't wholly independent. "}, "run_times": ["melt and quench of 2 cells with the learned potential PET-MAD, 64 runs (168 atoms): 2,203 to 5,305 s each on 4 vCPUs (AMD EPYC, Intel Xeon).", "r²SCAN relaxation in our DFT code, 128 runs (168 atoms): 153 to 782 s each on 16 vCPUs (AMD EPYC, Intel Xeon).", "HSE06 single point in our DFT code, 4 runs (168 atoms): 536 to 917 s each on 16 vCPUs (AMD EPYC)."]}